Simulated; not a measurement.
{"formula": "HgGaSeCl", "space_group": "P3m1", "property": "orbital make-up of the electronic states", "method": {"name": "r²SCAN+rVV10, with Löwdin's projections of the states", "program": "our DFT code", "known_error": "In our tests on 61 crystals, our DFT code and VASP agreed within 0.05 eV on a centre and 1 point on a share nine times in ten, but another choice of orbitals often changes a share by 10 to 60% of itself, and typically moves a centre by 0.1 eV, or by 0.3 for an early metal's d and 0.7 for a metal's p."}, "notes": ["Our DFT code projects the states on free atoms' orbitals, made orthogonal by Löwdin's method, and our own script averages over energy, so counts and shares are approximate.", "A shell's centre is the mean energy of the middle 80% of its filled states, over all its element's atoms, and its marks are the means around their 10% and 90% points. Its count includes its share of the bonds, so a formally empty shell has one too.", "Energies are from the valence-band top, and states are counted down to −17 eV. A shell may have gaps between its marks, so its centre is a mean and needn't be a level. Weight in a distant band can pull a mark far out, and the centre too.", "The shares of the highest filled and the lowest empty state are means over any states that are degenerate with them. Those within 0.3 eV can differ, since a flatter band nearby can outweigh that state.", "These states are calculated without spin–orbit coupling, which would split Hg 5d and Se 4p.", "The remaining notes are on the crystal's structure and ground state.", "The gap in r²SCAN+rVV10 is typically 20 to 30% too narrow, by our tests."], "caution": "Some of these results are doubtful; see the notes after them.", "structure": {"cell": {"a": 3.746, "c": 9.124}, "sites": [["Hg", "1a", 0, 0, 0], ["Ga", "1b", "1/3", "2/3", 0.4563], ["Se", "1c", "2/3", "1/3", 0.3344], ["Cl", "1b", "1/3", "2/3", 0.6898]], "relaxed_in": "r²SCAN+rVV10", "starting_structure": "a calculated one from the Alexandria database"}, "values": {"filled_shells": {"Hg 5d": {"electrons_per_atom": 10.0, "centre_eV": -4.81, "lower_mark_eV": -5.1, "upper_mark_eV": -4.5}, "Ga 4s": {"electrons_per_atom": 1.0, "centre_eV": -8.3, "lower_mark_eV": -15.4, "upper_mark_eV": -5.3}, "Ga 4p": {"electrons_per_atom": 1.7, "centre_eV": null, "lower_mark_eV": null, "upper_mark_eV": -2.8}, "Se 4p": {"electrons_per_atom": 4.4, "centre_eV": -3.66, "lower_mark_eV": -6.9, "upper_mark_eV": -2.0}, "Cl 3p": {"electrons_per_atom": 5.4, "centre_eV": -3.22, "lower_mark_eV": -5.5, "upper_mark_eV": -2.0}}, "shares_within_0.3_eV_of_the_valence_band_top_percent": {"Cl 3p": 3, "Ga 4p": 1, "Se 4p": 1, "Hg 5d": 1, "the rest": 94}, "shares_within_0.3_eV_of_the_conduction_band_bottom_percent": {"Ga 4s": 44, "Se 4p": 21, "Ga 4p": 7, "Cl 3p": 4, "the rest": 24}, "shares_of_the_highest_filled_state_percent": {"Cl 3p": 4, "the rest": 95}, "shares_of_the_lowest_empty_state_percent": {"Ga 4s": 46, "Se 4p": 19, "Ga 4p": 6, "Cl 3p": 4, "the rest": 25}}, "ground_state": {"method": "r²SCAN+rVV10", "program": "our DFT code", "energy_above_hull_meV_per_atom": 71, "magnetic_order": "none"}, "notes_on_the_results": {"notes": ["Part of Ga 4p lies far down, among the s bands, which pull its lower mark down to −15.1 eV, and can pull its centre too, which comes out at −6.96 eV, so neither is given as a value.", "The rest of the states lies in shells that aren't named, such as most elements' outer s, or in no orbital, as between the atoms. At the valence-band top it is so large that the named shells are a poor description. Most metals' empty p shells aren't projected on, so their neighbours' counts and shares take in part of that weight.", "The remaining notes are on the crystal's structure and ground state.", "The crystal's relaxation moved far from the starting structure.", "The crystal's relaxation began in space group Cm with 4 atoms in the primitive cell, and ended within 0.03 Å of the higher symmetry of space group P3m1."]}, "run_times": {"this_property": ["Our DFT code, r²SCAN+rVV10 single point with density of states (4 atoms, 192 k-points, 1,734-point k-mesh for the density of states): 20 s on 16 vCPUs (Intel Xeon)."]}}